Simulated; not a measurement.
{"material": "amorphous SiO₂/largely crystalline HfO₂ with an oxide layer of Tl, at 3.6×10¹⁴ cations/cm²", "family": "thinner and thicker dipole layers between amorphous silica and largely crystalline hafnia", "design": {"dopant": "Tl", "codopant": null, "share": 50, "cations": 4}, "added_cations_1e14_per_cm2": {"Tl": 3.63}, "method": "Learned potentials made this structure. NEP89 quenched the two films, and PET-MAD relaxed them, and then, with every mass set to 25 u, melted the middle of the stack at 5000 K, held it at 3200 K for 4.5 ps, cooled it to 1400 K in 9 ps and then to 100 K, and relaxed it. r²SCAN at 500 eV (PAW, Γ point, dipole correction) then relaxed it for up to 12 steps, towards 0.12 eV/Å. Atoms tagged 0 stayed where the potentials put them, and those tagged 2 moved as one body. The undoped stacks' and crystalline oxides' values were calculated beforehand in the DFT code, with the same PAW files. A threshold shift is the vacuum step of a blank, which is the same stack with a layer of HfO₂, less this stack's. The blank's layer has as many cations as this one. What HSE06 adds to the blank is taken from a blank with eight. No cell was tested for whether bonds still join the silica to the hafnia.", "check_against_measurements": "At this dose the method failed its check. With La, Al and Y, mean shifts from the blank were 0.165 V off, where predicting no shift gives 0.166, though the three came out in the measured order. From the stack with no layer, which wasn't the check's zero, they were 0.05 V off. The measured values were interpolated or scaled from other doses, and the other elements and quantities are unchecked at this one. No measured shift was compared for Tl.", "limits": "There is no silicon channel, gate metal or fixed charge, and the layer was put at the interface by hand. The potentials have no explicit long-range electrostatics. PET-MAD's energies favour large dipoles more than r²SCAN's do, so it probably exaggerates differences between layers. The slab's free faces can set its gap. The melt's height is fixed by an assumed volume for each oxide, which the added thickness mostly repeats.", "note": "This is one small glass. Its step scatters from glass to glass by 0.6 to 1.2 V, depending on the layer, so only the mean of many is a prediction. A state's shares are as the DFT code divides it among the atoms, and another division would give other shares.", "zero_of_the_shifts": "The blank only adds HfO₂ to HfO₂, which should shift nothing, yet its vacuum step lies 0.21 ± 0.05 V from that of the stack with no layer, for an unknown cause. So the zero of these shifts is unsure by about that much, and those from the blank were mostly more negative than the measured ones.", "threshold_shift_of_all_cells_V": {"mean": -0.675, "standard_error": 0.078, "cells": 127, "mean_from_the_stack_with_no_layer": -0.463}, "r2SCAN": {"vacuum_step_hafnia_less_silica_eV": -1.102, "slab_gap_eV": 3.956, "highest_filled_state_shares": {"O": 0.57, "Si": 0.02, "Hf": 0.05, "Tl": 0.35}, "lowest_empty_state_shares": {"O": 0.37, "Si": 0.01, "Hf": 0.24, "Tl": 0.38}, "threshold_shift_V": -0.24, "largest_force_left_eV_per_angstrom": 0.094, "dopants": {"Tl": {"effective_coordination_number": 2.84, "oxygen_bond_angstrom": 2.556, "share_of_its_oxygens_on_Si": 0.8, "share_of_its_oxygens_on_Hf": 0.5}}, "Si_O_Si_bridges": 44, "oxygens_on_one_Si": 8, "O_O_bonds": 0}, "structure_from_the_learned_potentials": {"cell_angstrom": [10.5, 10.5, 28.0], "elements": "O O O O O Si Si O Si Si Si O Si Si O O O Si O Si Si O O Si Si Si O O O O O Si O O O O O O O O Si O O O Si O O O O O O O O Si O O O Si Si O Si Si Si O Si O Si O O O O O Hf O O O Hf O Hf O O O O O O O Hf O O O Hf Hf O O O O Hf O O O O O O Hf Hf O Hf O Hf O O Hf O O Hf Hf O O Hf O Hf O Hf O Hf O Hf O O Hf O Hf O O Hf O O O O O O O Hf Hf O O Tl Tl Tl Tl", "tags": "101011000000111100101101001100010011001110100001010111001011010010110110211222221212112212212221212111111112222111222112211211122212121221211211111111", "positions_angstrom": [[9.532, 7.594, 10.398], [6.463, 9.793, 5.358], [8.494, 6.13, 12.281], [7.145, 3.904, 5.738], [6.099, 5.131, 12.663], [9.143, 0.97, 9.006], [5.062, 9.721, 6.196], [4.737, 3.018, 6.282], [2.286, 0.317, 6.275], [1.471, 7.931, 7.544], [6.609, 5.971, 8.631], [3.157, 4.156, 8.012], [2.284, 6.289, 11.587], [9.691, 6.19, 11.195], [1.449, 8.302, 9.138], [0.026, 2.023, 15.328], [5.326, 6.929, 8.256], [5.747, 4.28, 6.473], [3.002, 5.745, 12.892], [3.699, 2.698, 7.471], [9.726, 9.114, 10.939], [4.52, 1.624, 11.438], [3.79, 0.089, 5.639], [9.353, 0.896, 15.432], [8.681, 3.822, 6.306], [6.807, 9.943, 8.625], [9.578, 10.123, 9.728], [2.796, 7.849, 11.253], [4.597, 8.189, 6.086], [6.177, 4.528, 8.024], [0.676, 4.201, 8.65], [3.625, 1.516, 10.07], [8.748, 3.639, 7.926], [8.982, 10.395, 5.418], [0.656, 6.212, 11.862], [6.797, 5.966, 10.219], [1.889, 9.407, 6.987], [8.011, 6.479, 7.91], [9.612, 2.28, 9.858], [7.522, 0.911, 8.878], [2.178, 4.108, 9.306], [4.516, 2.015, 8.69], [8.495, 9.419, 11.967], [9.978, 0.842, 7.634], [9.97, 1.032, 6.019], [5.452, 10.163, 7.735], [8.366, 7.775, 5.595], [2.429, 2.669, 10.084], [2.732, 6.909, 7.292], [0.766, 9.389, 11.435], [0.962, 0.732, 5.411], [3.484, 0.062, 13.349], [2.926, 10.461, 10.08], [2.064, 9.082, 10.433], [9.45, 2.54, 5.659], [2.49, 1.681, 7.149], [6.416, 7.741, 12.169], [7.912, 9.303, 5.936], [6.884, 9.225, 11.688], [6.595, 9.261, 10.066], [9.066, 6.73, 6.65], [6.91, 6.206, 11.828], [4.341, 6.862, 6.946], [4.889, 5.607, 6.042], [4.788, 0.811, 12.906], [9.337, 5.275, 5.968], [9.729, 3.761, 9.193], [6.089, 10.354, 12.502], [0.046, 7.358, 6.98], [2.501, 5.36, 10.259], [9.39, 4.875, 10.296], [7.828, 9.237, 7.57], [9.562, 9.399, 21.102], [1.649, 2.194, 18.202], [4.108, 5.856, 18.941], [0.175, 0.649, 20.823], [6.893, 7.648, 22.194], [5.742, 2.398, 22.633], [4.302, 2.397, 21.113], [2.934, 9.39, 22.575], [9.153, 4.276, 17.063], [0.49, 5.899, 22.639], [4.407, 0.64, 16.917], [5.742, 5.902, 22.633], [5.339, 1.803, 14.144], [1.183, 7.544, 16.889], [6.894, 4.149, 22.199], [2.933, 5.893, 22.587], [4.003, 7.675, 17.013], [0.175, 4.147, 20.826], [9.559, 2.399, 21.105], [10.406, 9.153, 17.049], [2.897, 0.647, 20.628], [5.422, 4.147, 20.817], [2.934, 2.389, 22.592], [6.865, 0.024, 16.714], [9.561, 5.899, 21.102], [4.012, 2.507, 19.015], [0.49, 2.396, 22.642], [6.474, 7.55, 16.976], [9.884, 9.889, 15.162], [9.479, 0.717, 17.14], [3.77, 4.517, 16.759], [6.112, 1.869, 16.102], [0.043, 5.915, 17.461], [9.199, 7.494, 16.952], [2.622, 7.727, 18.423], [5.424, 7.645, 20.807], [4.305, 5.895, 21.112], [2.9, 7.635, 20.627], [8.181, 2.402, 22.571], [7.87, 7.502, 18.508], [6.814, 2.094, 18.209], [1.579, 5.94, 18.795], [1.642, 7.644, 22.212], [1.64, 4.144, 22.218], [8.15, 4.149, 20.614], [7.949, 1.638, 15.115], [5.272, 5.788, 17.246], [8.15, 0.653, 20.614], [6.891, 0.649, 22.196], [9.322, 5.982, 19.035], [3.067, 0.777, 18.476], [8.181, 9.399, 22.563], [2.753, 4.168, 18.398], [9.274, 2.445, 18.968], [7.94, 0.474, 18.526], [2.898, 4.136, 20.634], [0.491, 9.396, 22.64], [4.307, 9.395, 21.105], [1.647, 9.698, 18.059], [1.642, 0.645, 22.214], [1.173, 4.301, 16.918], [0.178, 7.649, 20.818], [7.709, 3.93, 18.416], [5.742, 9.399, 22.626], [8.182, 5.902, 22.566], [4.05, 9.402, 18.976], [8.152, 7.646, 20.611], [6.757, 9.292, 18.901], [6.774, 5.716, 18.669], [5.42, 0.649, 20.811], [10.473, 2.697, 17.24], [5.4, 9.25, 17.39], [9.348, 9.286, 18.853], [6.349, 3.971, 16.703], [2.102, 8.886, 14.022], [4.805, 6.285, 14.214], [7.428, 2.959, 12.64], [2.569, 3.478, 14.262]]}, "structure_after_r2SCAN": {"cell_angstrom": [10.5, 10.5, 28.0], "elements": "O O O O O Si Si O Si Si Si O Si Si O O O Si O Si Si O O Si Si Si O O O O O Si O O O O O O O O Si O O O Si O O O O O O O O Si O O O Si Si O Si Si Si O Si O Si O O O O O Hf O O O Hf O Hf O O O O O O O Hf O O O Hf Hf O O O O Hf O O O O O O Hf Hf O Hf O Hf O O Hf O O Hf Hf O O Hf O Hf O Hf O Hf O Hf O O Hf O Hf O O Hf O O O O O O O Hf Hf O O Tl Tl Tl Tl", "tags": "101011000000111100101101001100010011001110100001010111001011010010110110211222221212112212212221212111111112222111222112211211122212121221211211111111", "positions_angstrom": [[9.477, 7.574, 10.376], [6.463, 9.793, 5.358], [8.487, 6.106, 12.289], [7.145, 3.904, 5.738], [6.087, 5.019, 12.52], [9.145, 0.96, 9.006], [5.062, 9.721, 6.196], [4.737, 3.018, 6.282], [2.286, 0.317, 6.275], [1.471, 7.931, 7.544], [6.609, 5.971, 8.631], [3.157, 4.156, 8.012], [2.25, 6.283, 11.537], [9.657, 6.176, 11.178], [1.408, 8.285, 9.132], [-0.268, 1.796, 14.966], [5.326, 6.929, 8.256], [5.747, 4.28, 6.473], [2.932, 5.697, 12.833], [3.699, 2.698, 7.471], [9.682, 9.088, 10.922], [4.488, 1.549, 11.334], [3.79, 0.089, 5.639], [9.05, 0.678, 15.088], [8.681, 3.822, 6.306], [6.807, 9.943, 8.625], [9.56, 10.103, 9.714], [2.762, 7.838, 11.229], [4.597, 8.189, 6.086], [6.177, 4.528, 8.024], [0.676, 4.201, 8.65], [3.569, 1.482, 10.002], [8.748, 3.639, 7.926], [8.982, 10.395, 5.418], [0.628, 6.21, 11.817], [6.841, 5.968, 10.197], [1.889, 9.407, 6.987], [8.011, 6.479, 7.91], [9.63, 2.266, 9.853], [7.521, 0.91, 8.89], [2.172, 4.103, 9.292], [4.516, 2.015, 8.69], [8.444, 9.394, 11.94], [9.978, 0.842, 7.634], [9.97, 1.032, 6.019], [5.452, 10.163, 7.735], [8.366, 7.775, 5.595], [2.399, 2.656, 10.052], [2.732, 6.909, 7.292], [0.718, 9.359, 11.428], [0.962, 0.732, 5.411], [3.363, -0.169, 13.046], [2.844, 10.45, 9.998], [2.021, 9.072, 10.424], [9.45, 2.54, 5.659], [2.49, 1.681, 7.149], [6.386, 7.675, 12.152], [7.912, 9.303, 5.936], [6.84, 9.16, 11.662], [6.571, 9.222, 10.039], [9.066, 6.73, 6.65], [6.916, 6.156, 11.806], [4.341, 6.862, 6.946], [4.889, 5.607, 6.042], [4.648, 0.676, 12.753], [9.337, 5.275, 5.968], [9.732, 3.748, 9.189], [6.014, 10.278, 12.454], [0.046, 7.358, 6.98], [2.492, 5.367, 10.215], [9.37, 4.854, 10.287], [7.828, 9.237, 7.57], [9.232, 9.178, 20.755], [1.341, 1.976, 17.823], [3.764, 5.652, 18.609], [-0.155, 0.428, 20.475], [6.564, 7.427, 21.846], [5.412, 2.177, 22.285], [3.973, 2.176, 20.765], [2.604, 9.169, 22.227], [8.853, 4.058, 16.7], [0.16, 5.678, 22.291], [4.114, 0.431, 16.604], [5.413, 5.681, 22.285], [5.041, 1.711, 13.974], [0.876, 7.323, 16.555], [6.564, 3.928, 21.851], [2.603, 5.672, 22.239], [3.692, 7.465, 16.679], [-0.154, 3.926, 20.478], [9.23, 2.178, 20.758], [10.094, 8.93, 16.693], [2.567, 0.426, 20.28], [5.093, 3.926, 20.469], [2.604, 2.168, 22.244], [6.573, -0.183, 16.413], [9.231, 5.678, 20.754], [3.688, 2.286, 18.67], [0.161, 2.175, 22.295], [6.172, 7.346, 16.674], [9.569, 9.666, 14.81], [9.181, 0.498, 16.79], [3.489, 4.285, 16.44], [5.819, 1.687, 15.874], [-0.263, 5.692, 17.104], [8.89, 7.281, 16.612], [2.306, 7.504, 18.074], [5.094, 7.424, 20.46], [3.975, 5.674, 20.764], [2.57, 7.414, 20.279], [7.851, 2.181, 22.223], [7.57, 7.297, 18.172], [6.529, 1.897, 17.933], [1.246, 5.707, 18.446], [1.312, 7.423, 21.864], [1.311, 3.923, 21.871], [7.82, 3.928, 20.266], [7.646, 1.447, 14.832], [4.978, 5.579, 16.966], [7.82, 0.432, 20.266], [6.561, 0.428, 21.848], [8.995, 5.735, 18.677], [2.744, 0.557, 18.137], [7.852, 9.178, 22.216], [2.43, 3.936, 18.055], [8.987, 2.232, 18.613], [7.642, 0.257, 18.191], [2.568, 3.915, 20.287], [0.162, 9.175, 22.292], [3.977, 9.174, 20.757], [1.337, 9.494, 17.681], [1.313, 0.424, 21.866], [0.875, 4.081, 16.55], [-0.152, 7.428, 20.47], [7.438, 3.748, 18.094], [5.413, 9.178, 22.278], [7.852, 5.681, 22.218], [3.72, 9.179, 18.633], [7.822, 7.425, 20.263], [6.441, 9.088, 18.588], [6.463, 5.519, 18.378], [5.091, 0.428, 20.463], [10.16, 2.479, 16.872], [5.099, 9.041, 17.079], [9.037, 9.073, 18.503], [6.069, 3.781, 16.43], [1.972, 8.795, 13.992], [4.759, 6.035, 14.074], [7.232, 2.79, 12.385], [2.326, 3.371, 14.162]]}, "run_times": ["melt and quench of 2 cells with the learned potential PET-MAD, 64 runs (150 atoms): 1,851 to 4,333 s each on 4 vCPUs (AMD EPYC, Intel Xeon).", "r²SCAN relaxation, 127 runs (150 atoms): 107 to 1,980 s each on 16 vCPUs (AMD EPYC, Intel Xeon).", "HSE06 single point, 4 runs (150 atoms): 478 to 861 s each on 16 vCPUs (AMD EPYC, Intel Xeon)."]}